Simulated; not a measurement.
{"formula": "BaSrFe4O8", "space_group": "Cmc2_1", "property": "relaxed structure and formation energy", "method": {"name": "r²SCAN+U (U = 2.5 eV on Fe)", "program": "dft", "known_error": "On oxides and halides with a U in our tests, it missed measured formation enthalpies by 0.03 eV per atom and volumes by 1% on average. Its competing phases and elements may have used any of our builds. Put on one zero, their energies agreed within 0.13 meV per atom in nine of ten, but about one magnetic run in fifty ended in another state."}, "notes": ["A learned potential took the relaxation's first steps, and DFT finished it. No distortion of lower symmetry was looked for, except any that an order of spins or orbitals brings, so the crystal may be unstable against one.", "The hull is built from a list of measured and predicted phases of these elements, in the same method. Most of those were relaxed by a learned potential and then loosely by DFT, which in a few left the potential's cell as it was.", "The energies of the metals with a U, and of O₂, F₂ and Cl₂, each have a shift that is fitted to measured formation enthalpies.", "A label such as Fe1 counts that element's sites, in the structure's order.", "The formation energy is relative to bcc Ba, fcc Sr (ferromagnetic in r²SCAN, unlike the real metal; the moments lower that metal by about 8 meV per Sr atom), Fe's fitted energy and O₂'s fitted energy.", "The relaxed crystal is itself among the listed phases, one from the Materials Project.", "Its gap is called direct or indirect in the zone of the magnetic cell, which is twice as large as the crystal's primitive cell and folds its bands.", "In our tests on oxides, the gap in r²SCAN with a U missed measured ones by 0.5 eV on average, and was about as often too wide as too narrow.", "r²SCAN+U can choose the wrong magnetic order, or give one to a crystal that really has none."], "structure": {"cell": {"a": 8.167, "b": 18.859, "c": 5.389}, "sites": [["Ba", "4a", 0, 0.1151, 0], ["Sr", "4a", 0, 0.3684, 0.4679], ["Fe", "8b", 0.2159, 0.2094, 0.4721], ["Fe", "8b", 0.2302, 0.0434, 0.4903], ["O", "4a", 0, 0.046, 0.4862], ["O", "4a", 0, 0.2136, 0.3772], ["O", "8b", 0.1988, 0.3738, 0.8323], ["O", "8b", 0.209, 0.4602, 0.3243], ["O", "8b", 0.222, 0.2054, 0.8195]], "relaxed_in": "r²SCAN+U (U = 2.5 eV on Fe)", "before_relaxation": {"source": "a calculated one from the Alexandria database", "space_group": "Cmc2_1", "cell": {"a": 8.315, "b": 19.181, "c": 5.493}, "sites": [["Ba", "4a", 0, 0.1164, 0], ["Sr", "4a", 0, 0.3708, 0.4742], ["Fe", "8b", 0.2142, 0.2098, 0.4702], ["Fe", "8b", 0.2299, 0.0438, 0.4914], ["O", "4a", 0, 0.0474, 0.4857], ["O", "4a", 0, 0.2156, 0.3634], ["O", "8b", 0.1972, 0.3736, 0.8322], ["O", "8b", 0.2078, 0.4601, 0.3261], ["O", "8b", 0.2185, 0.2053, 0.8171]]}}, "values": {"formation_energy_eV_per_atom": -2.162, "energy_above_hull_meV_per_atom": 13, "band_gap_eV": 3.46, "gap_is_direct": true, "least_direct_gap_eV": 3.46, "density_g_per_cm3": 4.61, "volume_Å3_per_atom": 14.82, "magnetic_order": "antiferromagnetic", "kind_of_order_is_decided_in_this_method": true, "net_moment_μB_per_formula_unit": 0.0, "dimensions_of_bonding": 3, "is_polar": true, "nearest_neighbours_Å": {"Fe–O": 1.84, "Sr–O": 2.55, "Ba–O": 2.67}, "neighbours": {"Ba": "10 O at 2.67 to 3.06 Å", "Sr": "7 O (4 at 2.55, 2 at 2.78 and 1 at 2.96 Å)", "Fe1 and Fe2": "4 O at 1.84 to 1.88 Å [FeO₄, with angles of 96 to 118°]", "O1": "2 Fe at 1.88 Å (177° apart) and 3 Ba (1 at 2.93, 1 at 3.04 and 1 at 3.06 Å)", "O2": "2 Fe at 1.84 Å (147° apart), 1 Ba at 2.75 Å and 1 Sr at 2.96 Å", "O3 and O4": "2 Fe at 1.87 to 1.88 Å (114 to 115° apart), 1 Sr at 2.55 Å and 1 Ba at 2.93 to 3.05 Å", "O5": "2 Fe at 1.87 Å (114° apart), 1 Ba at 2.67 Å and 1 Sr at 2.78 Å"}, "shortest_distances_of_other_pairs_Å": {"Fe–Fe": 3.13, "Sr–Fe": 3.48, "Ba–Fe": 3.51}, "lowest_mixture_of_other_formulas": [{"formula": "BaFe4O7", "space_group": "P6_3/m", "share_of_atoms": 0.429, "formation_energy_eV_per_atom": -1.986, "structure_is_from": "the Materials Project"}, {"formula": "Sr2Fe2O5", "space_group": "Ima2", "share_of_atoms": 0.321, "formation_energy_eV_per_atom": -2.415}, {"formula": "BaFe2O4", "space_group": "Cmc2_1", "share_of_atoms": 0.25, "formation_energy_eV_per_atom": -2.172, "structure_is_from": "the Materials Project"}], "energy_above_that_mixture_meV_per_atom": 8}, "measured": ["Measured on BaSrFe4O8 (P-31m): volume 14.83 Å³/atom (diffraction).", "Measured on BaSrFe4O8 (P-31m): volume 14.88 Å³/atom (diffraction).", "Measured on BaSrFe4O8 (P-31m): volume 14.62 Å³/atom (diffraction)."], "notes_on_the_results": {"notes": ["Through its 10 O, Ba shares faces with 2 Sr, edges with 2 Ba and 8 Fe, and corners with 2 Ba, 1 Sr and 4 Fe. Through its 7 O, Sr shares faces with 2 Ba, edges with 2 Fe, and corners with 1 Ba and 10 Fe. Through its 4 O, Fe1 shares edges with 1 Ba and 1 Sr, and corners with 2 Ba, 2 Sr and 4 Fe (Fe–O–Fe 114 to 147°). Through its 4 O, Fe2 shares edges with 3 Ba, and corners with 3 Sr and 4 Fe (Fe–O–Fe 114 to 177°).", "The crystal lies 13 meV per atom above another structure of this formula, a measured one (COD 2106662) in space group P-31m. That structure has a formation energy of −2.175 eV per atom and 14.9 Å³ per atom, and is listed with 14 atoms in its primitive cell. On its own mesh of k-points, that structure's gap is 3.7 eV in r²SCAN+U (a full calculation may find another magnetic order, and a gap that differs by about 1 eV).", "Occupations of the d shells' natural orbitals, out of 1 for each spin, with U = 2.5 eV on Fe: Fe1, majority 0.99 × 4, 0.98 and minority 0.25, 0.22, 0.21, 0.14 × 2; Fe2, majority 0.99 × 5 and minority 0.23 × 2, 0.22, 0.14 × 2."]}, "run_times": {"relaxation_and_ground_state": ["The learned potential PET-OMat, first guess at the structure, which DFT may not use (28 atoms): 13 s on 4 vCPUs (AMD EPYC).", "r²SCAN+U single point, 5 runs (28 atoms, 24 k-points): from 17 s (light settings) to 42 s (spin-polarised) on 4 vCPUs (AMD EPYC), summing to 2.5 min.", "r²SCAN+U single point, 52 runs (spin-polarised): from 11 s (28 atoms, 24 k-points, light settings) to 52 s (56 atoms, 48 k-points) on 16 vCPUs (AMD EPYC), summing to 15 min.", "r²SCAN+U relaxation, 2 runs (spin-polarised): 27 s (28 atoms, 24 k-points, 5 steps) and 43 s (56 atoms, 12 k-points, 6 steps) on 16 vCPUs (AMD EPYC).", "r²SCAN+U single point with band energies, 2 runs (56 atoms, 48 k-points, spin-polarised): 91 s (bands at 8 k-points) and 2.1 min (bands at 32 k-points) on 16 vCPUs (AMD EPYC).", "Together these used 5.4 vCPU-hours."]}}